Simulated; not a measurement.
{"title": "A matched pair for the selective deposition of Co: CoCp(CO)₂, with aniline as the inhibitor, on Ru(0001) and on SiOCH", "precursor": "CoCp(CO)₂ [dicarbonyl(cyclopentadienyl)cobalt]", "inhibitor": "aniline", "co-reactant": "H₂ [hydrogen]", "series": ["Selective deposition: each precursor, after aniline, on two surfaces. The first is bare Ru(0001), and the second is methylated amorphous SiO₂ (a model of SiOCH), with 2.8 Si–CH₃ and 1.4 OH per nm²", "Selective deposition: CoCp(CO)₂ [dicarbonyl(cyclopentadienyl)cobalt], after each inhibitor, on two surfaces. The first is bare Ru(0001), and the second is methylated amorphous SiO₂ (a model of SiOCH), with 2.8 Si–CH₃ and 1.4 OH per nm²"], "method": "Plane-wave PAW DFT, on periodic slabs. Learned potentials quenched any glass and proposed the poses and paths, and r²SCAN+rVV10 refined the lowest, so it gives the structures, bond lengths and charges. The other functionals' energies are single points on those structures, with hybrids only where the slab has a gap. A lower pose or path may exist, and only a few sorts of first reaction were searched. On a layer those were up to three sorts at what is left of the surface, and one attack on the inhibitor.", "known_errors": "Such calculations failed our test of whether they predict a measured selectivity. A kinetic rule, which we fixed beforehand, turned their energies into a call of growth on one surface, on the other, or with no selectivity. It was right for 22 of 50 published cases (44%), where always saying “no selectivity” is right for 25. Of the 25 selective cases it got 6 and had 3 backwards, and it called 9 of the other 25 selective. Where all the functionals agreed it was right for 19 of 38. On 24 further cases it got 11, as does that same guess. This tests the slabs, the energies and that rule together, and says nothing of any one energy's accuracy. The simpler comparisons of rates that are given here weren't tested themselves, and neither they nor the methods' agreement should be read as a forecast of whether or where a film grows. Each surface is one small, ideal patch, which is taken to stay as it is. A rate is that of the most reactive site that was found, however scarce, so a face with few such sites can seem as reactive as one with many. Steps, grain boundaries, dirt, later reactions, the precursor's decomposition in the gas and the growth of nuclei are left out, so a ratio of first steps' rates isn't a film's selectivity. This method's transition states missed our check against measurements: r²SCAN+rVV10 put 18 of 19, mostly of small molecules on silicon and metals, lower against the gas than experiments do, and was off by 0.38 eV on average (76% of their mean size, or 3.7 decades in a rate at 250 °C), and rev-vdW-DF2 by 0.30 eV (59%). A second check judged r²SCAN+rVV10's mean errors by pass marks that we fixed beforehand. Its measurements are mostly of small molecules, and its desorptions mostly of weakly bound ones, near 200 K. The 55 free-energy barriers to desorption from metals were 22% off, mostly too high, which passes, but is no better than guessing one value for all (rev-vdW-DF2 was 30% off, mostly too low, and misses). Without Au and Ag r²SCAN+rVV10's error is 32%, which would miss. The 31 on bare oxides and graphite were 18% off, which passes (rev-vdW-DF2 was 29% off, and misses). The 20 prefactors of desorption were 1.5 decades off, mostly too high, which only just passes, but is no better than guessing one value for all. The 16 free-energy barriers to a first reaction on metals were 26% off, mostly too low, which misses (rev-vdW-DF2 was 26% off, mostly too low, and misses). The 14 free-energy barriers to a layer's decomposition on metals were 51% off, mostly too high, which misses, and is no better than guessing one value for all (rev-vdW-DF2 was 50% off, and misses). The worst was four times too high, in a perfect layer that left its fragments no free site, and 3 more layers gave no value. The 10 chances that a precursor reacts at a collision were 4.2 decades off, too high in 8, which misses, and is no better than guessing one value for all (rev-vdW-DF2 was 4.0 decades off, too high in 8, and misses). About half of those references are our estimates from the dose that saturates a face, whereas the calculation is for its best site. The 12 chances that H₂ or CH₄ reacts at a collision with a metal were 1.6 decades off, too high in 12, which passes (rev-vdW-DF2 was 1.0 decades off, too high in 10, and passes). The 43 full layers' densities were 27% off, which misses. On metals the outcome was right for 42 of 43 molecules that react on heating, and 18 of 27 that leave whole, which misses. Another 5 of its slowest cases hadn't ended. No rate was checked for a precursor of Mo, Ru or Hf, on a native oxide, or for any precursor on a layer. The SiOCH slab may not be in its lowest form. ", "definitions": "Energies are electronic ones, in eV, with no zero-point term. A binding energy, a top and a reaction energy count from the surface and the molecule apart, and are negative where they lie lower. A reaction's top is its highest saddle, or what stands in for one, and its products may lie higher still. Its barrier is that top above the whole molecule's bound state, as it's given. No barrier was searched between that state and the gas or a path's start, so the desorption barrier is taken as the binding's size. A reaction's values are those of the site where its path was followed, and its product may lie lower at another. A table of the fastest reaction's rates takes each method's own fastest at each temperature. But on a layer each reaction's way in from the gas was followed too, and gives the top where it's the harder step. A layer's loss counts from the intact layer, with any co-reactant apart. It's that of one of the better-held molecules, so a weaker one may go sooner, and the last ones later. A method that has no value for it is given r²SCAN+rVV10's in the fates. Those and the uptakes are a freshly dosed layer's, before any co-reactant. A star marks what is bound to the surface, and ·H a molecule or ligand that has taken up a hydrogen.", "rates": {"about": "Rates are by transition-state theory, from each named method's energies on r²SCAN+rVV10's structures, with a value for each temperature. The spread is the range of the methods' logarithms. rev-vdW-DF2 and optB88-vdW are close kin, so their agreement shows little. Gases are ideal, with their translation, rigid rotation, symmetry number and spin. Calculated vibrations are r²SCAN+rVV10's harmonic ones, of the whole molecule and of the surface's light atoms that it engages. A small imaginary one counts as real, and any under 50 cm⁻¹ is raised to that. Estimated vibrations come from a rule of ours, which turns a gas's rigid motions into soft vibrations and is fitted to calculated ones, so their prefactors are only typical ones. On 919 calculated states, most of them outside that fit, it misses the free energy's thermal part by 12% on average (about 13-fold in a rate at 280 °C), and by far more with bulky ligands, so it's shifted to match a like calculated state where there is one. For a bulky precursor that is bonded or reacting on an insulator's layer, that shift instead comes from fits of ours to how tightly its structure is held, made on about 4,000 calculated states. With each face left out in turn, they miss those states' thermal part by 5% on average (about threefold in a rate at 250 °C). They're less sure in the most crowded states, and at a top that is no saddle. On a conductor's layer the same fits are used, and are less sure, since they were made on insulators. They're corrected there by half of their mean miss on the clean face, for that precursor or else for others. Every site is taken to cover 0.2 nm², to match the calculated one, to ignore its neighbours and to trap each molecule that strikes it while it's empty. Desorption follows from that by detailed balance. “At once” marks a constant over kT/h, about 10¹³ s⁻¹, where this theory fails and no spread is given. A reaction's rate is how fast an unreacted site is converted for good, if that were its only reaction. A product can fall back until its by-product leaves, or until a further step uses it up, which is assumed to take a second. Only the time that a site spends unreacted is counted, so a rate can exceed that step's. A reaction with no barrier, whose product lies below the bound molecule, is taken straight from the gas, with no wait as that molecule, so its rate is an upper limit. A layer's group that leaves as a molecule counts as lost only once it's in the gas. An H atom that splits off an arriving molecule on a metal is assumed not to return. The rate includes the wait for a molecule, so it can't exceed the collisions, and methods that all reach that limit may still differ on the barrier. Tunnelling, other conformers and a weakly bound molecule's free gliding are left out, so the spread isn't the whole error. These are single steps on an ideal face, and not rates of growth.", "celsius": [150, 250, 350], "pressures_Pa": {"precursor": 10, "inhibitor": 100, "co-reactant": 100}}, "surfaces": {"Ru(0001)": {"is": "bare Ru(0001)", "work_function_eV": {"r²SCAN+rVV10": 5.15}}, "SiOCH": {"is": "methylated amorphous SiO₂ (a model of SiOCH), with 2.8 Si–CH₃ and 1.4 OH per nm²", "note": "This is one patch of 1.5 nm² of one glass, whose sites differ from each other and from other patches'. It has strained small rings, and hollows about 5 Å deep. Its methyls are all on top, where a real low-k film also has them inside, and often pores.", "slab's_band_edges_from_the_vacuum_eV": {"r²SCAN+rVV10": {"highest_filled": -7.73, "lowest_empty": -1.43}, "HSE06-D3(BJ)": {"highest_filled": -8.57, "lowest_empty": -1.24}}}}, "precursor_on_the_clean_surfaces": {"Ru(0001)": {"cell": "1.01 nm², 64 atoms before the gas, 3×3 k-points and 540 eV", "whole_molecule": {"held_by": "6 bonds between its C and the face's Ru, 3 bonds between its Co and the face's Ru and 2 bonds between its O and the face's Ru", "shortest_distances_Å": {"its C to the face's Ru": 2.12, "its Co to the face's Ru": 2.62, "its O to the face's Ru": 2.16}, "its_most_stretched_bond": "Co–C, by 11%", "bader_charge_of_the_bound_molecule_e": -0.98, "binding_energy_eV": {"r²SCAN+rVV10": -3.85, "rev-vdW-DF2": -3.34, "optB88-vdW": -3.14, "spread": "0.71 eV (18%)"}, "vibrations": "calculated", "desorption": {"log10_prefactor_per_second_at_250_C": 19.5, "log10_rate_constant_per_second": {"r²SCAN+rVV10": [-26.2, -17.4, -11.5], "rev-vdW-DF2": [-20.0, -12.5, -7.4], "optB88-vdW": [-17.7, -10.6, -5.8], "spread": [8.5, 6.8, 5.7]}}}, "fastest_reaction_by_r²SCAN+rVV10_at_250_C": {"equation": "CoCp(CO)₂ → Co(C₅H₅)(CO)* + CO*", "doubts": ["Some of these results are doubtful; see the notes after them."], "sort": "scission of its Co–CO bond", "bader_charge_of_the_gas's_atoms_at_its_end_e": -0.82, "reaction_energy_eV": {"r²SCAN+rVV10": -4.2, "rev-vdW-DF2": -3.73, "optB88-vdW": -3.6, "spread": "0.60 eV (14%)"}, "vibrations": "calculated", "notes_on_the_results": {"doubts": ["No barrier was found on the path to its product, so its rate is an upper limit."]}}, "log10_rate_of_the_fastest_reaction_per_site_per_second": {"r²SCAN+rVV10": [4.3, 4.2, 4.2], "rev-vdW-DF2": [4.3, 4.2, 4.2], "optB88-vdW": [4.3, 4.2, 4.2], "spread": [0.0, 0.0, 0.0]}, "other_reactions": [{"equation": "CoCp(CO)₂ → C₇H₄CoO₂* + H*, by C–H scission", "doubts": ["Some of these results are doubtful; see the notes after them."], "r²SCAN+rVV10": {"top_eV": -3.22, "reaction_energy_eV": -3.81}, "notes_on_the_results": {"doubts": ["Another proposed path, which might be lower, came to nothing in DFT."]}}]}, "SiOCH": {"cell": "1.45 nm², 109 atoms before the gas, 1×1 k-points and 540 eV", "whole_molecule": {"held_by": "no bond or hydrogen bond, going by distances", "shortest_distances_Å": {"its C to the face's H": 2.5}, "bader_charge_of_the_bound_molecule_e": 0.03, "binding_energy_eV": {"r²SCAN+rVV10": -0.75, "rev-vdW-DF2": -0.63, "optB88-vdW": -0.94, "HSE06-D3(BJ)": -0.82, "ωB97M-V": -0.81, "spread": "0.31 eV (41%)"}, "vibrations": "calculated", "desorption": {"log10_prefactor_per_second_at_250_C": 17.6, "log10_rate_constant_per_second": {"r²SCAN+rVV10": [10.1, 11.5, 12.5], "rev-vdW-DF2": [11.4, 12.6, "at once"], "optB88-vdW": [7.8, 9.7, 10.9], "HSE06-D3(BJ)": [9.2, 10.8, 11.9], "ωB97M-V": [9.3, 10.9, 11.9], "spread": [3.6, 2.9, null]}}}, "fastest_reaction_by_r²SCAN+rVV10_at_250_C": {"equation": "O–H* + CoCp(CO)₂ → O–Co(CO)₂* + CpH", "sort": "exchange of its C₅H₅ with the face's O–H", "lengths_at_its_top_Å": {"O–H, parting": 1.38, "H–C, forming": 1.28, "Co–O, forming": 1.88}, "barrier_eV": {"r²SCAN+rVV10": 1.86, "rev-vdW-DF2": 1.75, "optB88-vdW": 1.74, "HSE06-D3(BJ)": 1.87, "ωB97M-V": 2.0, "spread": "0.26 eV (14%)"}, "top_eV": {"r²SCAN+rVV10": 1.12, "rev-vdW-DF2": 1.12, "optB88-vdW": 0.8, "HSE06-D3(BJ)": 1.05, "ωB97M-V": 1.19, "spread": "0.39 eV (35%)"}, "reaction_energy_with_the_by_product_in_the_gas_eV": {"r²SCAN+rVV10": 1.64, "rev-vdW-DF2": 1.52, "optB88-vdW": 1.27, "HSE06-D3(BJ)": 1.38, "ωB97M-V": 1.47, "spread": "0.37 eV (23%)"}, "desorption_barrier_of_the_by_product_eV": {"r²SCAN+rVV10": 0.84, "rev-vdW-DF2": 0.72, "optB88-vdW": 0.83, "HSE06-D3(BJ)": 0.71, "ωB97M-V": 0.82, "spread": "0.13 eV (15%)"}, "vibrations": "calculated", "log10_prefactor_per_second_at_250_C": 12.6}, "log10_rate_of_the_fastest_reaction_per_site_per_second": {"r²SCAN+rVV10": [-15.2, -11.7, -9.7], "rev-vdW-DF2": [-14.0, -11.4, -9.6], "optB88-vdW": [-10.8, -8.4, -7.1], "HSE06-D3(BJ)": [-12.9, -10.6, -9.1], "ωB97M-V": [-13.3, -10.9, -9.2], "spread": [4.4, 3.3, 2.6]}, "other_reactions": [{"equation": "CoCp(CO)₂ → Co(C₅H₅)(CO)* + CO", "r²SCAN+rVV10": {"top_eV": 1.21, "reaction_energy_with_the_by_product_in_the_gas_eV": 1.65}}]}}, "inhibitor_on_the_clean_surfaces": {"Ru(0001)": {"cell": "1.01 nm², 64 atoms before the gas, 3×3 k-points and 510 eV", "whole_molecule": {"held_by": "3 bonds between its C and the face's Ru and 1 bond between its N and the face's Ru", "shortest_distances_Å": {"its C to the face's Ru": 2.15, "its N to the face's Ru": 2.21}, "its_most_stretched_bond": "C–C, by 4%", "bader_charge_of_the_bound_molecule_e": -0.29, "binding_energy_eV": {"r²SCAN+rVV10": -3.48, "rev-vdW-DF2": -3.03, "optB88-vdW": -2.75, "spread": "0.73 eV (21%)"}, "vibrations": "calculated", "desorption": {"log10_prefactor_per_second_at_250_C": 19.0, "log10_rate_constant_per_second": {"r²SCAN+rVV10": [-22.2, -14.3, -8.9], "rev-vdW-DF2": [-16.8, -10.0, -5.3], "optB88-vdW": [-13.5, -7.2, -3.0], "spread": [8.7, 7.1, 5.9]}}}, "fastest_reaction_by_r²SCAN+rVV10_at_250_C": {"equation": "aniline → NHPh* + H*, by N–H scission", "doubts": ["Some of these results are doubtful; see the notes after them."], "sort": "scission of its N–H bond", "lengths_at_its_top_Å": {"N–H, parting": 1.45}, "bader_charge_of_the_gas's_atoms_at_its_end_e": -1.01, "barrier_eV": {"r²SCAN+rVV10": 0.95, "rev-vdW-DF2": 0.91, "optB88-vdW": 0.94, "spread": "0.04 eV (4%)"}, "top_eV": {"r²SCAN+rVV10": -2.53, "rev-vdW-DF2": -2.12, "optB88-vdW": -1.8, "spread": "0.73 eV (29%)"}, "vibrations": "calculated and estimated", "log10_prefactor_per_second_at_250_C": 13.3, "notes_on_the_results": {"doubts": ["By r²SCAN+rVV10 at 250 °C its H could return within a second, so its rate holds only if that H is carried off.", "Its reaction energy is that of a lower form of the product, to which no way was calculated."]}}, "log10_rate_of_the_fastest_reaction_per_site_per_second": {"r²SCAN+rVV10": [4.1, 5.3, 5.3], "rev-vdW-DF2": [4.6, 5.3, 5.3], "optB88-vdW": [4.2, 5.3, 5.3], "spread": [0.5, 0.0, 0.0]}, "other_reactions": [{"equation": "aniline → C₆H₆N* + H*, by C–H scission", "r²SCAN+rVV10": {"top_eV": -2.55}}]}, "SiOCH": {"cell": "1.45 nm², 109 atoms before the gas, 1×1 k-points and 540 eV", "whole_molecule": {"held_by": "1 hydrogen bond between its N and the face's H and 1 hydrogen bond between its H and the face's O", "shortest_distances_Å": {"its N to the face's H": 1.87, "its H to the face's O": 2.24}, "bader_charge_of_the_bound_molecule_e": 0.06, "binding_energy_eV": {"r²SCAN+rVV10": -0.93, "rev-vdW-DF2": -0.91, "optB88-vdW": -1.13, "HSE06-D3(BJ)": -1.05, "ωB97M-V": -0.98, "spread": "0.22 eV (24%)"}, "vibrations": "calculated", "desorption": {"log10_prefactor_per_second_at_250_C": 17.6, "log10_rate_constant_per_second": {"r²SCAN+rVV10": [7.8, 9.7, 10.9], "rev-vdW-DF2": [8.1, 9.9, 11.1], "optB88-vdW": [5.4, 7.8, 9.3], "HSE06-D3(BJ)": [6.3, 8.5, 9.9], "ωB97M-V": [7.2, 9.2, 10.5], "spread": [2.7, 2.1, 1.8]}}}, "fastest_reaction_by_r²SCAN+rVV10_at_250_C": {"equation": "aniline → NHPh* + H*, by N–H scission, opening one of the face's Si–O bonds", "doubts": ["Some of these results are doubtful; see the notes after them."], "sort": "scission of its N–H bond", "lengths_at_its_top_Å": {"N–H, parting": 1.48, "O–Si, parting": 1.95, "H–O, forming": 1.08, "N–Si, forming": 1.84}, "bader_charge_of_the_gas's_atoms_at_its_end_e": -0.11, "barrier_eV": {"r²SCAN+rVV10": 1.51, "rev-vdW-DF2": 1.56, "optB88-vdW": 1.6, "HSE06-D3(BJ)": 1.48, "ωB97M-V": 1.52, "spread": "0.12 eV (8%)"}, "top_eV": {"r²SCAN+rVV10": 0.58, "rev-vdW-DF2": 0.65, "optB88-vdW": 0.48, "HSE06-D3(BJ)": 0.43, "ωB97M-V": 0.53, "spread": "0.22 eV (38%)"}, "vibrations": "calculated", "log10_prefactor_per_second_at_250_C": 12.2, "notes_on_the_results": {"doubts": ["By r²SCAN+rVV10 at 250 °C its product mostly falls back, so its rate rests on the assumed further step, and would be higher if that is quicker."]}}, "log10_rate_of_the_fastest_reaction_per_site_per_second": {"r²SCAN+rVV10": [-7.3, -8.1, -7.2], "rev-vdW-DF2": [-9.6, -8.7, -7.4], "optB88-vdW": [-7.5, -7.0, -5.9], "HSE06-D3(BJ)": [-6.1, -7.3, -6.7], "ωB97M-V": [-6.7, -7.5, -7.1], "spread": [3.5, 1.7, 1.5]}, "other_reactions": [{"equation": "OH* + aniline → NHPh* + H₂O", "r²SCAN+rVV10": {"top_eV": 0.83, "reaction_energy_with_the_by_product_in_the_gas_eV": 0.24}}]}}, "inhibitor_layers": {"Ru(0001)": {"form": "a layer of C₆H₆N from aniline, held by N–Ru and C–Ru bonds (aniline → C₆H₆N* + ½ H₂)", "molecules_in_the_cell": 3, "molecules_per_nm2": 1.9, "height_Å": 2.6, "bonds_to_the_face": {"N–Ru": {"for_each_molecule": 1.0, "mean_Å": 2.14}, "C–Ru": {"for_each_molecule": 4.7, "mean_Å": 2.28}}, "share_of_the_face_hidden_from_above": 0.74, "widest_opening_from_above_Å": 3.6, "widest_opening_with_one_missing_Å": 6.8, "energy_of_adding_the_first_eV": {"r²SCAN+rVV10": -2.85, "rev-vdW-DF2": -2.47, "optB88-vdW": -2.26, "spread": "0.59 eV (21%)"}, "loss_by_H₂": {"equation": "C₆H₆N* + H₂ → aniline + H*", "doubts": ["Some of these results are doubtful; see the notes after them."], "top_eV": {"rev-vdW-DF2": -0.07, "optB88-vdW": 0.04}, "note": "In r²SCAN+rVV10 its top is crossed far faster than this, and the rate is set by the escape of what leaves.", "reaction_energy_with_the_by_product_adsorbed_eV": {"rev-vdW-DF2": -0.86, "optB88-vdW": -0.77}, "reaction_energy_with_the_by_product_in_the_gas_eV": {"r²SCAN+rVV10": 1.84, "rev-vdW-DF2": 1.58, "optB88-vdW": 1.45, "spread": "0.39 eV (21%)"}, "vibrations": "calculated", "log10_rate_per_molecule_per_second": {"r²SCAN+rVV10": [-14.5, -9.3, -6.3], "rev-vdW-DF2": [-10.7, -6.8, -4.2], "optB88-vdW": [-9.2, -5.6, -3.2], "spread": [5.3, 3.7, 3.1]}, "notes_on_the_results": {"doubts": ["The layer is crowded, in that its weakest molecule gains 0.5 eV less than a lone one in r²SCAN+rVV10. Any one molecule's loss can relieve that, so a fast loss may only thin the layer."]}}}, "SiOCH": {"form": "a layer of C₆H₆N and H from aniline, held by N–Si bonds, in which each molecule has opened one of the face's own bonds (aniline → C₆H₆N* + H*)", "doubts": ["Some of these results are doubtful; see the notes after them."], "height_Å": 5.3, "bonds_to_the_face": {"N–Si": {"for_each_molecule": 1.0, "mean_Å": 1.73}}, "hydrogen_bonds": {"the face's O–H to its N": {"for_each_molecule": 0.2, "mean_Å": 1.81}}, "share_of_the_face_hidden_from_above": 0.88, "widest_opening_from_above_Å": 2.2, "widest_opening_with_one_missing_Å": 3.1, "face's_protons_left_in_the_cell": {"O–H": 8}, "energy_of_adding_the_first_eV": {"r²SCAN+rVV10": -0.95, "rev-vdW-DF2": -0.88, "optB88-vdW": -1.04, "HSE06-D3(BJ)": -1.04, "ωB97M-V": -0.98, "spread": "0.16 eV (17%)"}, "notes_on_the_results": {"doubts": ["By r²SCAN+rVV10 this form wouldn't be taken up in 100 s at 100 Pa and then stay for a second, between 100 and 300 °C, so the layer may not form.", "Its first molecule's energy is -0.95 eV in r²SCAN+rVV10, where the separate calculation of its reactions on the clean face gave -0.54, at another site or in another pose or cell.", "The layer with a hole lies 0.5 eV above the best packing of as many molecules, and one of its face's atoms is 3.3 Å from its place on the clean face. So the hole may be more reactive than a site that was never filled."]}}}, "precursor_on_a_full_layer": {"Ru(0001)": {"cell": "1.57 nm², with 139 atoms in the slab and its layer, 2×2 k-points and a cutoff of 540 eV", "not_searched": ["No further reaction was searched, since in the learned potential the precursor reacts freely with the face itself."], "whole_molecule": {"held_by": "bonding of its C to the face's Ru, bonding of its O to the face's Ru, bonding of its Co to the face's Ru and hydrogen bonding of its O to an inhibitor's H", "shortest_distances_Å": {"its C to the face's Ru": 2.07}, "height_of_its_Co_above_the_undisturbed_layer's_highest_heavy_atom_Å": 0.2, "bader_charge_of_the_bound_molecule_e": -1.35, "binding_energy_eV": {"r²SCAN+rVV10": -3.33, "rev-vdW-DF2": -2.85, "optB88-vdW": -2.62, "spread": "0.71 eV (21%)"}, "vibrations": "estimated", "desorption": {"log10_prefactor_per_second_at_250_C": 20.2, "log10_rate_constant_per_second": {"r²SCAN+rVV10": [-18.8, -11.3, -6.3], "rev-vdW-DF2": [-13.1, -6.7, -2.4], "optB88-vdW": [-10.3, -4.5, -0.5], "spread": [8.5, 6.8, 5.8]}}}, "fastest_reaction_by_r²SCAN+rVV10_at_250_C": {"equation": "CoCp(CO)₂ → Co(C₅H₅)(CO)* + CO*", "sort": "scission of its Co–CO bond", "lengths_at_its_top_Å": {"Co–C, parting": 2.05}, "barrier_eV": {"r²SCAN+rVV10": 0.49, "rev-vdW-DF2": 0.44, "optB88-vdW": 0.28, "spread": "0.21 eV (43%)"}, "top_eV": {"r²SCAN+rVV10": -2.84, "rev-vdW-DF2": -2.41, "optB88-vdW": -2.34, "spread": "0.50 eV (18%)"}, "reaction_energy_eV": {"r²SCAN+rVV10": -3.75, "rev-vdW-DF2": -3.36, "optB88-vdW": -3.23, "spread": "0.52 eV (14%)"}, "vibrations": "estimated", "log10_prefactor_per_second_at_250_C": 13.1}, "log10_rate_of_the_fastest_reaction_per_site_per_second": {"r²SCAN+rVV10": [4.3, 4.1, 3.8], "rev-vdW-DF2": [4.3, 4.2, 4.1], "optB88-vdW": [4.3, 4.2, 4.2], "spread": [0.0, 0.1, 0.4]}}, "SiOCH": "It wasn't calculated, since this layer isn't shown to stay at any of these temperatures, by any of the methods."}, "precursor_on_a_layer_with_one_molecule_missing": {"Ru(0001)": {"cell": "1.57 nm², with 126 atoms in the slab and its layer, 2×2 k-points and a cutoff of 540 eV", "not_searched": ["No further reaction was searched, since in the learned potential the precursor reacts freely with the face itself."], "whole_molecule": {"held_by": "bonding of its C to the face's Ru, bonding of its Co to the face's Ru, bonding of its O to the face's Ru and hydrogen bonding of its O to an inhibitor's H", "shortest_distances_Å": {"its C to the face's Ru": 2.07}, "height_of_its_Co_above_the_undisturbed_layer's_highest_heavy_atom_Å": 0.0, "bader_charge_of_the_bound_molecule_e": -1.18, "binding_energy_eV": {"r²SCAN+rVV10": -4.0, "rev-vdW-DF2": -3.48, "optB88-vdW": -3.3, "spread": "0.70 eV (18%)"}, "vibrations": "estimated", "desorption": {"log10_prefactor_per_second_at_250_C": 19.6, "log10_rate_constant_per_second": {"r²SCAN+rVV10": [-27.3, -18.3, -12.3], "rev-vdW-DF2": [-21.0, -13.2, -8.0], "optB88-vdW": [-19.0, -11.6, -6.6], "spread": [8.3, 6.7, 5.7]}}}, "fastest_reaction_by_r²SCAN+rVV10_at_250_C": {"equation": "CoCp(CO)₂ → Co(C₅H₅)(CO)* + CO*", "sort": "scission of its Co–CO bond", "lengths_at_its_top_Å": {"Co–C, parting": 2.13}, "barrier_eV": {"r²SCAN+rVV10": 0.59, "rev-vdW-DF2": 0.47, "optB88-vdW": 0.26, "spread": "0.33 eV (56%)"}, "top_eV": {"r²SCAN+rVV10": -3.42, "rev-vdW-DF2": -3.01, "optB88-vdW": -3.05, "spread": "0.41 eV (12%)"}, "reaction_energy_eV": {"r²SCAN+rVV10": -4.32, "rev-vdW-DF2": -3.82, "optB88-vdW": -3.78, "spread": "0.54 eV (13%)"}, "vibrations": "estimated", "log10_prefactor_per_second_at_250_C": 13.9}, "log10_rate_of_the_fastest_reaction_per_site_per_second": {"r²SCAN+rVV10": [4.3, 4.1, 3.9], "rev-vdW-DF2": [4.3, 4.2, 4.0], "optB88-vdW": [4.3, 4.2, 4.2], "spread": [0.0, 0.1, 0.3]}}, "SiOCH": "It wasn't calculated, since this layer isn't shown to stay at any of these temperatures, by any of the methods."}, "comparison": {"about": "These are calculated steps on ideal slabs, and no forecast of whether or where a film grows, even where the methods agree. A rule that we built on such steps called 22 of 50 published cases of selective deposition rightly (44%), where always saying “no selectivity” gets 25. What follows comes from the same states as the rates above. The precursor's uptake is how often an empty site gains it for at least a second. Where the bound molecule stays that long, every collision is assumed to count, less any that a calculated saddle before that state turns back. Otherwise it's the collisions times the chance of its likeliest reaction that leaves its central atom there. It has a range where a product can fall back or carry that atom off, or where the whole molecule, if it ignored its neighbours, would fill most sites but leaves within a second, as the further step that uses that state up takes a second or no time. Where r²SCAN+rVV10 has a by-product leave within that second, its calculated exit is the further step, and gives no range. By our own criterion the inhibitor stays where a lone molecule takes the layer's form within 100 s at 100 Pa, and then can't return to the gas within a second. A form that loses an H to a metal, or an acidic one to a bare metallic nitride's N or a metal's adsorbed O (whose hop to the metal is assumed), stays instead unless it's over 0.2 eV uphill in free energy, with that H adsorbed or gone as H₂ at 0.1 Pa, and always where we lack the H's energy. The layer is then taken to be complete, unless heat removes one of its molecules, or takes one over the top of a scission on a metal (other than a β hydrogen's), within a second, which may only thin it, and the precursor then has no rate. Nor has it where a form that wouldn't last crosses such a top, or loses one of two fragments other than H, sooner than it returns to the gas. Otherwise, where no form stays the surface is taken to be clean, though a few molecules may still break there, and where only another form does, whose layer wasn't calculated, the precursor has no rate. A layer is full by our own cut-off on what a further molecule gains, and a missing molecule's site is as it was before the inhibitor came. Further bonds, cross-links and reactions of a molecule's leftover ligands are left out, and only a few sorts of loss were searched. A form that has given off a by-product is assumed not to return, though on a hydroxylated oxide it might, by taking a neighbouring OH's proton.", "the_inhibitor's_fate": {"Ru(0001)": {"note": "These leave out its decomposition, which has no calculated rate.", "r²SCAN+rVV10": ["stays unless it decomposes", "stays unless it decomposes", "stays unless it decomposes"], "rev-vdW-DF2": ["stays unless it decomposes", "stays unless it decomposes", "stays unless it decomposes"], "optB88-vdW": ["stays unless it decomposes", "stays unless it decomposes", "stays unless it decomposes"]}, "SiOCH": {"r²SCAN+rVV10": ["doesn't stay by the paths that were found", "doesn't stay by the paths that were found", "doesn't stay"], "rev-vdW-DF2": ["doesn't stay by the paths that were found", "doesn't stay by the paths that were found", "doesn't stay"], "optB88-vdW": ["doesn't stay by the paths that were found", "doesn't stay by the paths that were found", "doesn't stay"], "HSE06-D3(BJ)": ["doesn't stay by the paths that were found", "doesn't stay by the paths that were found", "doesn't stay"], "ωB97M-V": ["doesn't stay by the paths that were found", "doesn't stay by the paths that were found", "doesn't stay"]}}, "log10_of_the_precursor's_uptake_on_Ru(0001)_over_that_on_SiOCH": {"without the inhibitor": {"r²SCAN+rVV10": [19.4, 15.9, 13.9], "rev-vdW-DF2": [18.3, 15.6, 13.8], "optB88-vdW": [15.0, 12.6, 11.3], "spread": [4.4, 3.3, 2.6]}}, "at_250_C": {"the inhibitor": "By r²SCAN+rVV10, on Ru(0001) the inhibitor stays unless it decomposes, and on SiOCH it doesn't stay by the paths that were found. On Ru(0001) one more molecule would still lower the free energy, by about 0.2 eV, so a real layer may be denser, and may block better. On Ru(0001) no rate is given for the layer's loss by heat. ", "without the inhibitor": "By r²SCAN+rVV10, on Ru(0001) the precursor binds by 3.9 eV and stays, and is assumed to be taken up at every collision, which is an upper limit, as any barrier on its way in is left out. On SiOCH the precursor is taken up by reacting (O–H* + CoCp(CO)₂ → O–Co(CO)₂* + CpH), at under 10^-10 s⁻¹. Its calculated uptake is at least tenfold faster on Ru(0001) by all 3 methods."}}, "run_times": {"about": "Measured hours of all the calculations that this pair draws on, most of which other records share. A card is a GPU.", "programs": ["dft", "dft", "PET-MAD-S 1.6.0", "dft-python", "simple-dftd3 1.7"], "r²SCAN+rVV10": {"core_hours": 1211.64}, "rev-vdW-DF2": {"core_hours": 138.15}, "optB88-vdW": {"core_hours": 155.08}, "HSE06-D3(BJ)": {"core_hours": 24.04, "card_hours": 0.08}, "ωB97M-V": {"core_hours": 250.94, "card_hours": 0.15}, "searches, and other runs": {"core_hours": 520.55, "card_hours": 0.24}}}